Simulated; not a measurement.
{"material": "amorphous Ta₀.₉Sm₀.₁O₂.₄ on monolayer WS₂", "family": "amorphous insulators on monolayer channels", "design": {"channel": "WS2", "host": "Ta", "guest": "Sm", "share": 0.1, "nitrogen": 0}, "what": "one cell of amorphous Ta₀.₉Sm₀.₁O₂.₄", "formula": "Sm3Ta27O72", "method": "Quenched from the melt with the learned potential PET-MAD, which also gave the vibrations, and relaxed with its cell in r²SCAN (our DFT code). The gap with vibrations is from one snapshot, so its difference from the gap at rest is noisy. A gap is at Γ. It passes over one filled level for every 20 anions, and up to as many empty ones that are spread over fewer than ten atoms. The optical permittivity is from r²SCAN in VASP.", "check_against_measurements": {"summary": "This method failed its check, against 20 barriers for holes by photoemission on MoS₂ and WS₂ of one or more layers. A change of insulator was 1.31 eV off (root mean square), where 0.5 was allowed and predicting no change gives 1.28. The values were 1.0 eV off, and the worst, one each of TiO₂ and ZnO, 2.5 eV. Three changes of channel on silica were 0.95 eV off, against 0.57. Six conduction edges by internal photoemission were from 0.4 eV too low to 1.4 eV too high. These figures are from before hydrogen was tethered to the anions in the melt. The channel's gap, which the barrier for electrons subtracts, is unchecked, as are the density, the permittivity and the bonds.", "properties": {}}, "known_limit": "Where our DFT code holds a lanthanide's 4f shell in the core, it uses pslibrary's PAW files with an added f projector. That projector was set by agreement with VASP, so a repeat in VASP isn't wholly independent.", "caveats": ["The learned potential treated Sm as Y. DFT has Sm with its 4f shell in the core, so the edges leave out any 4f levels.", "By our own rule, a cell is partly crystallised if its cations' strongest Bragg peak is over half a perfect crystal's. Glassy ones have 0.15 to 0.4 of it, and some lie between.", "The hybrid's gaps of these glasses can miss those of real films by about 2 eV either way. Silica's is 9.9 eV against a measured 8.9 (Afanas'ev and Stesmans, 2000)."], "quench_ps": 13.8, "partly_crystallised": false, "density_g_cm3": 6.919, "optical_permittivity_zz": 3.851, "gap_ev": {"r2scan": 4.058, "hse06": 5.122, "dielectric_dependent_pbe0": 5.978, "dielectric_dependent_pbe0_with_vibrations": 5.534}, "cations": {"Sm": {"anions_around": 7.0, "median_bond_angstrom": 2.375}, "Ta": {"anions_around": 5.63, "median_bond_angstrom": 1.962}}, "largest_force_left_ev_angstrom": 0.063, "structure_from_learned_potential": {"lattice_angstrom": [[11.577, 0.0, 0.0], [0.0, 11.577, 0.0], [0.0, 0.0, 11.577]], "sites_fractional": [["Sm", 0.0922, 0.2288, 0.9974], ["O", 0.2655, 0.6323, 0.0206], ["Ta", 0.8285, 0.7912, 0.7822], ["O", 0.9309, 0.153, 0.6539], ["Ta", 0.0889, 0.7962, 0.9146], ["O", 0.2166, 0.2283, 0.3658], ["O", 0.5594, 0.9973, 0.4172], ["Ta", 0.8759, 0.6486, 0.0804], ["O", 0.8488, 0.7208, 0.9302], ["O", 0.9078, 0.5676, 0.2319], ["O", 0.4357, 0.1871, 0.4256], ["Ta", 0.227, 0.3723, 0.2708], ["O", 0.6338, 0.2364, 0.318], ["O", 0.6393, 0.825, 0.2775], ["O", 0.6728, 0.7371, 0.7455], ["Ta", 0.3497, 0.3779, 0.8491], ["Ta", 0.3072, 0.9512, 0.9693], ["Ta", 0.6908, 0.0213, 0.731], ["Sm", 0.301, 0.6392, 0.465], ["Ta", 0.7767, 0.9017, 0.2569], ["O", 0.9298, 0.1432, 0.4113], ["O", 0.3488, 0.9946, 0.823], ["O", 0.2645, 0.4816, 0.3757], ["O", 0.8363, 0.2868, 0.2219], ["O", 0.2217, 0.3585, 0.7418], ["O", 0.3067, 0.0186, 0.4986], ["O", 0.4173, 0.7499, 0.3529], ["O", 0.3444, 0.071, 0.0692], ["O", 0.6389, 0.3637, 0.1325], ["Ta", 0.3029, 0.2086, 0.5266], ["O", 0.6302, 0.7371, 0.5038], ["O", 0.5122, 0.6072, 0.947], ["Ta", 0.7107, 0.2051, 0.1473], ["Ta", 0.1511, 0.5191, 0.7406], ["O", 0.05, 0.3401, 0.2948], ["O", 0.9573, 0.5166, 0.0217], ["O", 0.4479, 0.8327, 0.5668], ["Ta", 0.5496, 0.6978, 0.6477], ["Ta", 0.3774, 0.6919, 0.9103], ["O", 0.6937, 0.1699, 0.7943], ["Ta", 0.781, 0.2974, 0.8515], ["O", 0.4441, 0.3907, 0.9994], ["O", 0.5952, 0.2922, 0.5551], ["Ta", 0.8818, 0.0413, 0.5365], ["O", 0.7898, 0.3645, 0.7096], ["O", 0.02, 0.4239, 0.6957], ["O", 0.8125, 0.927, 0.6533], ["O", 0.4056, 0.8278, 0.0078], ["O", 0.5039, 0.4659, 0.4261], ["Ta", 0.1647, 0.9235, 0.4927], ["O", 0.164, 0.412, 0.946], ["O", 0.3111, 0.5446, 0.8218], ["O", 0.1198, 0.1604, 0.8249], ["O", 0.5429, 0.979, 0.6982], ["O", 0.0908, 0.6264, 0.8531], ["Ta", 0.5901, 0.1591, 0.4504], ["O", 0.3281, 0.2324, 0.9218], ["O", 0.4298, 0.5865, 0.601], ["O", 0.1791, 0.5969, 0.6116], ["Ta", 0.1244, 0.546, 0.0287], ["Ta", 0.0596, 0.1616, 0.3118], ["O", 0.476, 0.3773, 0.752], ["O", 0.6353, 0.5393, 0.631], ["O", 0.527, 0.5396, 0.1852], ["O", 0.3758, 0.137, 0.6552], ["O", 0.7188, 0.4555, 0.3248], ["O", 0.4048, 0.3366, 0.2293], ["O", 0.7365, 0.9319, 0.8536], ["Ta", 0.052, 0.2487, 0.7141], ["O", 0.015, 0.9499, 0.553], ["Ta", 0.5983, 0.4965, 0.0323], ["Sm", 0.8387, 0.5118, 0.618], ["O", 0.1446, 0.9344, 0.9959], ["Ta", 0.5123, 0.4284, 0.592], ["O", 0.9444, 0.2827, 0.8687], ["Ta", 0.8842, 0.4263, 0.305], ["O", 0.0464, 0.7136, 0.0539], ["O", 0.7224, 0.5947, 0.076], ["O", 0.2285, 0.8928, 0.6494], ["Ta", 0.3728, 0.9686, 0.6569], ["O", 0.8336, 0.9336, 0.4012], ["O", 0.9073, 0.4467, 0.4594], ["Ta", 0.5352, 0.8323, 0.412], ["O", 0.0314, 0.1367, 0.1595], ["O", 0.6908, 0.4185, 0.9187], ["O", 0.1438, 0.2071, 0.5829], ["O", 0.1807, 0.7816, 0.4322], ["O", 0.2418, 0.7955, 0.8605], ["O", 0.3572, 0.3547, 0.5583], ["O", 0.5436, 0.1748, 0.1043], ["Ta", 0.3953, 0.2379, 0.0803], ["O", 0.8877, 0.6785, 0.6865], ["O", 0.1235, 0.0187, 0.3585], ["Ta", 0.5633, 0.4206, 0.284], ["O", 0.7171, 0.0953, 0.557], ["O", 0.9862, 0.8619, 0.8141], ["O", 0.7446, 0.0444, 0.1905], ["O", 0.8616, 0.7985, 0.1686], ["O", 0.1588, 0.4901, 0.1736], ["O", 0.7735, 0.2061, 0.0047], ["O", 0.4442, 0.7454, 0.7695], ["O", 0.2321, 0.2677, 0.1275]]}, "structure_after_r2scan": {"lattice_angstrom": [[11.827, 0.175, -0.203], [0.175, 11.177, -0.105], [-0.203, -0.105, 11.787]], "sites_fractional": [["Sm", 0.1145, 0.1985, 0.9856], ["O", 0.2515, 0.6425, 0.0199], ["Ta", 0.8189, 0.8044, 0.7879], ["O", 0.9346, 0.1589, 0.645], ["Ta", 0.0919, 0.8153, 0.9211], ["O", 0.2095, 0.224, 0.3542], ["O", 0.5752, 0.9813, 0.4118], ["Ta", 0.865, 0.6571, 0.0754], ["O", 0.8257, 0.7395, 0.9372], ["O", 0.8922, 0.5575, 0.219], ["O", 0.4348, 0.1806, 0.4361], ["Ta", 0.1891, 0.3715, 0.2521], ["O", 0.6308, 0.2273, 0.3245], ["O", 0.6456, 0.7933, 0.2893], ["O", 0.6802, 0.7216, 0.7422], ["Ta", 0.3438, 0.367, 0.8497], ["Ta", 0.3206, 0.9572, 0.9557], ["Ta", 0.691, 0.046, 0.7102], ["Sm", 0.3019, 0.6121, 0.4592], ["Ta", 0.7694, 0.8894, 0.2709], ["O", 0.9296, 0.1318, 0.4102], ["O", 0.3855, 0.9915, 0.8181], ["O", 0.2792, 0.4694, 0.3316], ["O", 0.8351, 0.2756, 0.2402], ["O", 0.2184, 0.356, 0.7391], ["O", 0.3063, 0.0182, 0.4936], ["O", 0.4206, 0.7424, 0.3727], ["O", 0.3553, 0.0683, 0.0724], ["O", 0.6482, 0.3618, 0.1437], ["Ta", 0.2914, 0.2109, 0.5127], ["O", 0.6336, 0.7049, 0.5143], ["O", 0.5, 0.6011, 0.9621], ["Ta", 0.7203, 0.2003, 0.1465], ["Ta", 0.1472, 0.523, 0.7377], ["O", 0.0354, 0.3433, 0.3063], ["O", 0.9486, 0.532, 0.0013], ["O", 0.4767, 0.8402, 0.5836], ["Ta", 0.5425, 0.6921, 0.6608], ["Ta", 0.3692, 0.6864, 0.9148], ["O", 0.7203, 0.1878, 0.7886], ["Ta", 0.8019, 0.3108, 0.8634], ["O", 0.4492, 0.3795, 0.9939], ["O", 0.5939, 0.285, 0.5618], ["Ta", 0.8913, 0.0356, 0.5351], ["O", 0.8059, 0.4038, 0.74], ["O", 0.0214, 0.4283, 0.6967], ["O", 0.8187, 0.9365, 0.6603], ["O", 0.406, 0.8284, 0.0107], ["O", 0.4982, 0.4616, 0.4315], ["Ta", 0.1709, 0.915, 0.4953], ["O", 0.1643, 0.4157, 0.9401], ["O", 0.3076, 0.5423, 0.8253], ["O", 0.1298, 0.1455, 0.7998], ["O", 0.5434, 0.0449, 0.6503], ["O", 0.0932, 0.6425, 0.849], ["Ta", 0.5886, 0.1488, 0.4518], ["O", 0.3153, 0.2232, 0.9243], ["O", 0.4227, 0.5853, 0.6084], ["O", 0.1776, 0.591, 0.6083], ["Ta", 0.1137, 0.5533, 0.0152], ["Ta", 0.0556, 0.1546, 0.3156], ["O", 0.4602, 0.3592, 0.7488], ["O", 0.6157, 0.5218, 0.6491], ["O", 0.5244, 0.5347, 0.1922], ["O", 0.342, 0.1507, 0.6577], ["O", 0.7114, 0.455, 0.3404], ["O", 0.4405, 0.3084, 0.2232], ["O", 0.7005, 0.9395, 0.8277], ["Ta", 0.058, 0.2497, 0.7039], ["O", 0.0254, 0.9409, 0.5571], ["Ta", 0.6001, 0.4964, 0.0449], ["Sm", 0.8089, 0.5421, 0.611], ["O", 0.156, 0.9681, 0.9825], ["Ta", 0.4988, 0.4161, 0.5973], ["O", 0.9614, 0.2754, 0.8705], ["Ta", 0.8698, 0.4305, 0.3137], ["O", 0.0369, 0.7336, 0.0459], ["O", 0.7138, 0.6076, 0.0794], ["O", 0.2495, 0.8878, 0.6446], ["Ta", 0.3802, 0.9829, 0.6535], ["O", 0.8351, 0.9164, 0.4117], ["O", 0.9039, 0.4695, 0.4624], ["Ta", 0.549, 0.8107, 0.4203], ["O", 0.0446, 0.1373, 0.1632], ["O", 0.6935, 0.4177, 0.9366], ["O", 0.1347, 0.2171, 0.5642], ["O", 0.1835, 0.7701, 0.4303], ["O", 0.2453, 0.8109, 0.8628], ["O", 0.3405, 0.3652, 0.546], ["O", 0.5622, 0.1659, 0.0809], ["Ta", 0.4156, 0.2326, 0.0806], ["O", 0.8929, 0.6946, 0.6966], ["O", 0.122, 0.0082, 0.362], ["Ta", 0.5591, 0.412, 0.2927], ["O", 0.7307, 0.0987, 0.5459], ["O", 0.9725, 0.8773, 0.8392], ["O", 0.7401, 0.0346, 0.2001], ["O", 0.8626, 0.7992, 0.1785], ["O", 0.1205, 0.4976, 0.1628], ["O", 0.792, 0.2084, 0.0139], ["O", 0.4486, 0.7366, 0.7841], ["O", 0.2436, 0.2836, 0.1259]]}, "run_times": ["r²SCAN and HSE06 on the channel in our DFT code, 2 runs (3 to 12 atoms): 22 to 28 s each on 16 vCPUs (AMD EPYC, Intel Xeon).", "melt, quench and vibrations of the glass with PET-MAD, 6 runs (102 atoms): 1,715 to 2,418 s each on 4 vCPUs (AMD EPYC).", "r²SCAN relaxation of the glass in our DFT code, 6 runs (102 atoms): 250 to 516 s each on 16 vCPUs (AMD EPYC, Intel Xeon).", "levels of the glass in our DFT code, once with HSE06 and twice with dielectric-dependent PBE0, 6 runs (102 atoms): 305 to 469 s each on 16 vCPUs (AMD EPYC, Intel Xeon).", "melt and quench of the film with PET-MAD, 16 runs (114 atoms): 1,420 to 2,032 s each on 4 vCPUs (AMD EPYC).", "relaxation of the sheet on the film with PET-MAD and D3, 16 runs (150 atoms): 316 to 597 s each on 4 vCPUs (AMD EPYC).", "r²SCAN+rVV10 relaxation of the stack in our DFT code, 16 runs (150 atoms): 61 to 243 s each on 16 vCPUs (AMD EPYC, Intel Xeon)."]}